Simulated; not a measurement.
{"material": "amorphous SiO₂/largely crystalline HfO₂ with an oxide layer of 75% Sm and 25% Ga", "family": "dipole layers between amorphous silica and largely crystalline hafnia", "design": {"dopant": "Sm", "codopant": "Ga", "share": 25}, "added_cations_1e14_per_cm2": {"Ga": 1.81, "Sm": 5.44}, "method": "Learned potentials made this structure. NEP89 quenched the two films, and PET-MAD relaxed them, and then, with every mass set to 25 u, melted the middle of the stack at 5000 K, held it at 3200 K for 4.5 ps, cooled it to 1400 K in 9 ps and then to 100 K, and relaxed it. r²SCAN in our DFT code at 500 eV (PAW, Γ point, dipole correction) then relaxed it for up to 12 steps, towards 0.12 eV/Å. Atoms tagged 0 stayed where the potentials put them, and those tagged 2 moved as one body. The undoped stacks' and crystalline oxides' values were calculated beforehand in our DFT code, with the same PAW files. A threshold shift is the vacuum step of a blank, which is the same stack with a layer of HfO₂, less this stack's. The learned potential is poor for open 4f shells, so it melted Y in place of Sm, and only the DFT relaxation tells the two apart. There Sm is trivalent, with its 4f electrons held in the core, so their levels are left out of the gap.", "check_against_measurements": "This method missed its check: for six elements, differences between mean shifts were 0.32 V off, where 0.25 was allowed and predicting no change gives 0.44. That supports a large change's direction, and not its size. The other quantities are unchecked. No measured shift was compared for Ga. No measured shift was compared for Sm.", "limits": "There is no silicon channel, gate metal or fixed charge, and the layer was put at the interface by hand. The potentials have no explicit long-range electrostatics. PET-MAD's energies favour large dipoles more than r²SCAN's do, so it probably exaggerates differences between layers. The slab's free faces can set its gap. The melt's height is fixed by an assumed volume for each oxide, which the added thickness mostly repeats.", "note": "This is one small glass. Its step scatters from glass to glass by 0.6 to 1.2 V, depending on the layer, so only the mean of many is a prediction. A state's shares are as our DFT code divides it among the atoms, and another division would give other shares.", "caution": "Some of these results are doubtful; see the notes after them.", "zero_of_the_shifts": "The blank only adds HfO₂ to HfO₂, which should shift nothing, yet its vacuum step lies 0.26 ± 0.05 V from that of the stack with no layer, for an unknown cause. So the zero of these shifts is unsure by about that much, and those from the blank were mostly more negative than the measured ones.", "threshold_shift_of_all_cells_V": {"mean": -0.354, "standard_error": 0.072, "cells": 126, "mean_from_the_stack_with_no_layer": -0.102}, "r2SCAN": {"vacuum_step_hafnia_less_silica_eV": -1.596, "slab_gap_eV": 4.194, "highest_filled_state_shares": {"O": 0.95, "Si": 0.0, "Hf": 0.04, "Sm": 0.01, "Ga": 0.0}, "lowest_empty_state_shares": {"O": 0.51, "Si": 0.01, "Hf": 0.41, "Sm": 0.03, "Ga": 0.04}, "threshold_shift_V": 0.32, "largest_force_left_eV_per_angstrom": 0.105, "dopants": {"Ga": {"effective_coordination_number": 3.96, "oxygen_bond_angstrom": 1.849, "share_of_its_oxygens_on_Si": 0.29, "share_of_its_oxygens_on_Hf": 0.43}, "Sm": {"effective_coordination_number": 5.1, "oxygen_bond_angstrom": 2.316, "share_of_its_oxygens_on_Si": 0.5, "share_of_its_oxygens_on_Hf": 0.5}}, "Si_O_Si_bridges": 41, "oxygens_on_one_Si": 14, "O_O_bonds": 0}, "structure_from_the_learned_potentials": {"cell_angstrom": [10.5, 10.5, 29.0], "elements": "O O O O O O Si O Si Si Si O O O O O Si Si Si O O O O O O Si Si Si O O O Si O O O O Si O O O O Si O O O O Si Si O O Si Si O O Si O O O O O Si Si Si Si O O O Si O O O Si O O Hf O O Hf Hf Hf O O O Hf O O O O Hf O O O Hf O O Hf O O O O Hf O Hf O O Hf O O O O O O Hf Hf Hf O Hf Hf O O O Hf Hf O Hf O O O Hf O Hf O O O O O O O O Hf Hf O O Hf O Sm O O O O Sm Ga Sm O O Ga O O Sm Sm O O O Sm", "tags": "01000110010010111010110110011101111010000110111101110000110000011010101022221112112112212212212122211122122221112211111112221112121121212122221111111111111111111111", "positions_angstrom": [[2.609, 7.785, 8.134], [5.532, 4.523, 13.195], [5.663, 5.964, 8.351], [4.306, 8.141, 6.186], [8.296, 1.01, 6.022], [6.271, 7.948, 11.474], [0.765, 8.126, 14.602], [8.242, 5.737, 7.346], [5.286, 4.387, 8.284], [9.679, 2.342, 11.319], [10.488, 8.053, 6.3], [6.395, 3.799, 7.275], [1.304, 4.458, 9.979], [2.153, 3.563, 5.566], [5.271, 3.756, 9.782], [1.126, 9.674, 9.453], [1.713, 3.965, 11.467], [8.825, 5.439, 5.859], [1.276, 8.1, 9.035], [3.838, 4.085, 7.622], [4.47, 1.281, 9.755], [1.8, 5.297, 12.389], [0.274, 1.742, 5.855], [6.798, 6.958, 14.876], [4.184, 6.368, 15.142], [6.728, 1.001, 6.352], [0.624, 3.317, 6.1], [5.117, 10.415, 16.59], [7.808, 6.694, 9.63], [9.898, 0.79, 10.782], [6.477, 1.127, 7.98], [5.606, 0.336, 9.092], [3.108, 3.208, 11.227], [6.632, 10.288, 10.214], [3.539, 2.966, 14.22], [6.797, 8.0, 7.37], [0.525, 3.31, 9.166], [1.538, 8.068, 5.782], [9.853, 0.628, 8.05], [2.889, 5.972, 6.11], [6.051, 10.086, 5.928], [1.928, 6.946, 11.954], [1.246, 1.841, 9.308], [4.785, 4.361, 5.206], [3.753, 0.842, 16.567], [0.597, 2.903, 12.018], [4.5, 2.619, 10.673], [0.265, 0.532, 9.406], [9.567, 6.902, 5.562], [9.564, 3.185, 9.898], [7.121, 9.426, 11.487], [7.748, 7.126, 11.175], [9.976, 4.324, 5.53], [4.895, 9.647, 8.25], [7.15, 6.618, 8.163], [6.222, 2.207, 5.368], [0.98, 7.674, 13.037], [1.348, 7.266, 10.434], [7.487, 4.775, 5.096], [0.604, 3.731, 7.654], [3.409, 4.463, 6.088], [5.507, 8.925, 6.932], [6.265, 3.812, 5.655], [4.99, 3.006, 13.496], [3.48, 7.232, 12.131], [0.049, 7.833, 7.951], [8.496, 2.547, 12.356], [2.859, 7.511, 6.55], [7.783, 5.974, 12.275], [9.984, 9.557, 5.95], [7.004, 10.16, 12.867], [9.77, 0.587, 6.443], [8.877, 3.669, 21.89], [1.884, 8.92, 21.896], [7.128, 10.333, 22.375], [3.628, 1.274, 23.904], [0.161, 4.556, 20.28], [0.149, 0.507, 18.269], [1.896, 3.794, 19.395], [5.379, 2.42, 23.478], [2.042, 6.979, 18.317], [3.557, 2.532, 19.943], [3.633, 8.965, 23.855], [1.835, 8.465, 19.735], [8.439, 7.172, 17.335], [1.881, 6.198, 22.087], [7.13, 6.524, 23.899], [3.776, 7.593, 19.946], [7.129, 5.083, 22.373], [1.88, 3.67, 21.892], [5.022, 9.827, 18.13], [5.382, 3.667, 21.891], [3.629, 10.332, 22.378], [5.554, 4.755, 18.31], [8.879, 8.918, 21.893], [7.138, 6.039, 18.472], [0.131, 6.524, 23.901], [5.378, 0.946, 22.089], [7.13, 1.275, 23.899], [1.519, 1.872, 18.882], [10.011, 3.259, 16.299], [1.887, 9.858, 18.3], [8.878, 2.421, 23.474], [3.631, 3.715, 23.849], [10.427, 7.548, 19.506], [1.882, 7.669, 23.479], [1.88, 0.947, 22.088], [0.129, 1.275, 23.902], [3.631, 6.522, 23.9], [3.683, 10.124, 20.276], [6.192, 2.434, 14.4], [3.582, 4.966, 20.162], [0.13, 10.334, 22.377], [3.63, 5.083, 22.373], [8.884, 8.735, 19.808], [6.634, 0.558, 16.585], [3.45, 0.91, 18.756], [5.408, 3.388, 19.794], [7.236, 4.931, 20.26], [2.952, 4.501, 17.57], [8.644, 2.524, 15.126], [5.38, 7.67, 23.475], [1.88, 2.42, 23.477], [0.129, 8.966, 23.852], [5.379, 8.726, 19.78], [7.137, 7.599, 19.817], [9.148, 2.042, 18.426], [8.88, 0.944, 22.087], [3.834, 6.042, 18.465], [5.378, 8.918, 21.89], [7.299, 0.962, 18.598], [7.049, 10.151, 20.161], [5.38, 6.195, 22.084], [0.526, 4.215, 17.822], [7.127, 8.966, 23.849], [5.183, 2.201, 12.073], [7.13, 3.717, 23.851], [5.392, 1.767, 18.546], [0.127, 3.717, 23.848], [0.129, 5.085, 22.374], [8.88, 7.67, 23.478], [8.88, 6.197, 22.087], [0.074, 10.038, 20.237], [8.877, 3.665, 19.735], [5.448, 7.238, 17.78], [5.295, 6.639, 13.063], [1.199, 6.81, 15.567], [8.538, 8.574, 11.28], [9.642, 8.281, 14.902], [0.283, 1.216, 16.439], [2.026, 1.163, 15.098], [8.542, 6.933, 15.426], [7.815, 4.117, 13.714], [9.176, 5.152, 15.364], [1.079, 3.286, 15.151], [5.366, 7.503, 15.919], [5.093, 9.257, 15.488], [8.524, 4.664, 18.056], [7.552, 0.812, 14.524], [0.071, 6.332, 17.533], [7.238, 2.414, 20.024], [8.826, 9.978, 18.231], [1.485, 9.571, 14.814], [2.568, 4.895, 15.259]]}, "structure_after_r2SCAN": {"cell_angstrom": [10.5, 10.5, 29.0], "elements": "O O O O O O Si O Si Si Si O O O O O Si Si Si O O O O O O Si Si Si O O O Si O O O O Si O O O O Si O O O O Si Si O O Si Si O O Si O O O O O Si Si Si Si O O O Si O O O Si O O Hf O O Hf Hf Hf O O O Hf O O O O Hf O O O Hf O O Hf O O O O Hf O Hf O O Hf O O O O O O Hf Hf Hf O Hf Hf O O O Hf Hf O Hf O O O Hf O Hf O O O O O O O O Hf Hf O O Hf O Sm O O O O Sm Ga Sm O O Ga O O Sm Sm O O O Sm", "tags": "01000110010010111010110110011101111010000110111101110000110000011010101022221112112112212212212122211122122221112211111112221112121121212122221111111111111111111111", "positions_angstrom": [[2.609, 7.785, 8.134], [5.735, 4.739, 13.198], [5.663, 5.964, 8.351], [4.306, 8.141, 6.186], [8.296, 1.01, 6.022], [6.436, 8.081, 11.336], [0.889, 8.505, 14.406], [8.242, 5.737, 7.346], [5.286, 4.387, 8.284], [9.807, 2.299, 11.358], [10.488, 8.053, 6.3], [6.395, 3.799, 7.275], [1.367, 4.45, 9.97], [2.153, 3.563, 5.566], [5.307, 3.768, 9.772], [1.184, 9.686, 9.399], [1.783, 4.008, 11.467], [8.825, 5.439, 5.859], [1.28, 8.11, 9.006], [3.838, 4.085, 7.622], [4.491, 1.283, 9.805], [1.807, 5.375, 12.349], [0.274, 1.742, 5.855], [6.992, 7.402, 14.823], [4.375, 6.956, 15.173], [6.728, 1.001, 6.352], [0.624, 3.317, 6.1], [5.384, 11.01, 16.473], [7.882, 6.711, 9.585], [10.02, 0.77, 10.792], [6.477, 1.127, 7.98], [5.606, 0.348, 9.083], [3.164, 3.223, 11.251], [6.716, 10.395, 10.152], [3.742, 3.275, 14.133], [6.797, 8.0, 7.37], [0.572, 3.308, 9.166], [1.538, 8.068, 5.782], [9.853, 0.628, 8.05], [2.889, 5.972, 6.11], [6.051, 10.086, 5.928], [1.968, 7.007, 11.878], [1.293, 1.84, 9.268], [4.785, 4.361, 5.206], [4.023, 1.432, 16.428], [0.708, 2.911, 12.051], [4.557, 2.649, 10.681], [0.315, 0.532, 9.371], [9.567, 6.902, 5.562], [9.64, 3.173, 9.964], [7.281, 9.552, 11.387], [7.918, 7.27, 11.078], [9.976, 4.324, 5.53], [4.895, 9.647, 8.25], [7.15, 6.618, 8.163], [6.222, 2.207, 5.368], [1.07, 7.846, 12.914], [1.342, 7.259, 10.383], [7.487, 4.775, 5.096], [0.604, 3.731, 7.654], [3.409, 4.463, 6.088], [5.507, 8.925, 6.932], [6.265, 3.812, 5.655], [5.208, 3.207, 13.463], [3.529, 7.239, 12.058], [0.049, 7.833, 7.951], [8.675, 2.427, 12.468], [2.859, 7.511, 6.55], [8.024, 6.194, 12.235], [9.984, 9.557, 5.95], [7.159, 10.234, 12.784], [9.77, 0.587, 6.443], [9.164, 4.331, 21.742], [2.171, 9.582, 21.748], [7.414, 10.996, 22.227], [3.914, 1.936, 23.756], [0.441, 5.293, 20.134], [0.443, 1.11, 18.18], [2.177, 4.378, 19.323], [5.666, 3.083, 23.33], [2.336, 7.676, 18.166], [3.859, 3.153, 19.816], [3.919, 9.627, 23.707], [2.138, 9.113, 19.605], [8.69, 7.722, 17.162], [2.167, 6.86, 21.939], [7.417, 7.187, 23.751], [4.061, 8.205, 19.837], [7.415, 5.746, 22.226], [2.166, 4.332, 21.744], [5.2, 10.414, 17.999], [5.669, 4.329, 21.743], [3.915, 10.995, 22.23], [5.794, 5.373, 18.156], [9.165, 9.58, 21.745], [7.381, 6.656, 18.33], [0.417, 7.186, 23.753], [5.664, 1.608, 21.941], [7.416, 1.937, 23.752], [1.808, 2.454, 18.82], [10.207, 3.743, 16.215], [2.179, 10.474, 18.154], [9.165, 3.084, 23.327], [3.917, 4.378, 23.701], [10.716, 8.201, 19.422], [2.168, 8.331, 23.331], [2.166, 1.61, 21.94], [0.415, 1.938, 23.754], [3.918, 7.185, 23.752], [3.953, 10.752, 20.141], [6.4, 2.581, 14.334], [3.847, 5.602, 20.025], [0.416, 10.997, 22.23], [3.916, 5.746, 22.225], [9.158, 9.365, 19.685], [6.927, 1.056, 16.538], [3.73, 1.528, 18.61], [5.698, 4.008, 19.643], [7.528, 5.584, 20.111], [3.101, 5.134, 17.5], [8.824, 2.854, 15.197], [5.667, 8.332, 23.327], [2.166, 3.083, 23.329], [0.415, 9.628, 23.705], [5.65, 9.345, 19.64], [7.426, 8.237, 19.659], [9.442, 2.633, 18.31], [9.166, 1.607, 21.939], [4.074, 6.676, 18.327], [5.664, 9.58, 21.742], [7.602, 1.584, 18.46], [7.325, 10.79, 20.021], [5.667, 6.858, 21.937], [0.701, 4.624, 17.792], [7.413, 9.629, 23.702], [5.342, 2.37, 12.054], [7.416, 4.38, 23.703], [5.681, 2.378, 18.412], [0.413, 4.379, 23.7], [0.416, 5.747, 22.226], [9.166, 8.332, 23.33], [9.167, 6.859, 21.939], [0.359, 10.683, 20.115], [9.187, 4.3, 19.565], [5.706, 7.881, 17.688], [5.461, 6.912, 13.033], [1.337, 7.275, 15.448], [8.696, 8.718, 11.108], [9.768, 8.716, 14.664], [0.565, 1.705, 16.329], [2.23, 1.58, 14.862], [8.756, 7.33, 15.283], [8.037, 4.33, 13.659], [9.357, 5.545, 15.237], [1.228, 3.771, 15.007], [5.614, 8.114, 15.822], [5.395, 9.864, 15.347], [8.743, 5.246, 17.897], [7.942, 0.951, 14.405], [0.337, 6.836, 17.504], [7.535, 3.07, 19.863], [9.118, 10.58, 18.1], [1.628, 9.936, 14.516], [2.767, 5.364, 15.113]]}, "notes_on_the_results": {"known_limit": "Where our DFT code holds a lanthanide's 4f shell in the core, it uses pslibrary's PAW files with an added f projector. That projector was set by agreement with VASP, so a repeat in VASP isn't wholly independent. "}, "run_times": ["melt and quench of 2 cells with the learned potential PET-MAD, 64 runs (164 atoms): 3,313 to 5,301 s each on 4 vCPUs (AMD EPYC, Intel Xeon).", "r²SCAN relaxation in our DFT code, 128 runs (164 atoms): 157 to 1,051 s each on 16 vCPUs (AMD EPYC, Intel Xeon).", "HSE06 single point in our DFT code, 4 runs (164 atoms): 526 to 1,251 s each on 16 vCPUs (AMD EPYC, Intel Xeon)."]}